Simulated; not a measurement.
{"formula": "Y2S3", "space_group": "P2_1/m", "property": "Seebeck coefficient against doping and temperature", "of": {"carriers": "holes"}, "method": {"name": "Boltzmann equation at a constant relaxation time, on HSE06's bands with spin–orbit coupling, as our own script fitted them to its levels and r²SCAN's", "program": "The DFT code and BoltzTraP2 26.3.1", "known_error": "In our only tests with gaps over 1 eV in r²SCAN, on three oxides and TiCoSb, whose gaps reach 2.2 eV, it fell short of all 14 measured coefficients, typically by a third. Our checks add no k-points between the lines that a note describes, so a value can occasionally be off by several times what they show, above all where many bands cross near an edge, as in a supercell."}, "notes": ["Each mass is that of one parabolic band with as many holes and the same conductivity or Seebeck coefficient.", "The values without an axis are for grains of all orientations side by side. In so low a symmetry the axes are the conductivity's principal ones, which are found anew at each doping and temperature.", "While one sign of carrier conducts, the coefficient depends on how the relaxation time changes with energy, and not on its length. The second set of values has scattering in proportion to the density of states, which in doped crystals missed measurements by more, nearly always falling short, and sometimes had the wrong sign.", "The highest power factor is sought among the dopings of 10¹⁷ to 10²¹ per cm³ that give the coefficient the carriers' own sign, and leave the Fermi level within 0.5 eV of the gap.", "Doping only moves the Fermi level in the static crystal's bands, which is crude at 10²¹ per cm³. Phonon drag and polarons are left out, and whether the crystal can be so doped or so heated isn't calculated.", "The remaining notes are on the crystal's structure and ground state.", "A real form can lie above another if it is made at high pressure or temperature. DFT can also misrank two forms, as r²SCAN puts rutile above anatase, and hcp Co above bcc.", "The gap in r²SCAN is typically 20 to 30% too narrow, by our tests."], "caution": "The crystal's structure or ground state is in some doubt; see the notes after the results.", "values": {"net_doping_per_cm3": [1e+18, 1e+19, 1e+20, 1e+21], "seebeck_coefficient_microvolt_per_K": {"300 K": [486, 290, 117, 39], "600 K": [580, 382, 195, 69], "900 K": [639, 442, 250, 98]}, "seebeck_coefficient_with_scattering_by_density_of_states_microvolt_per_K": {"300 K": [428, 234, 71, 14], "600 K": [526, 329, 147, 24], "900 K": [583, 386, 196, 39]}, "seebeck_coefficient_by_axis_microvolt_per_K": {"best conducting": {"300 K": [464, 268, 142, 31], "600 K": [606, 409, 220, 65], "900 K": [659, 461, 267, 99]}, "second": {"300 K": [505, 310, 102, 42], "600 K": [557, 360, 177, 57], "900 K": [619, 421, 230, 80]}, "third": {"300 K": [501, 304, 91, 76], "600 K": [557, 358, 157, 115], "900 K": [618, 421, 233, 132]}}, "conductivity_over_relaxation_time_1e18_per_ohm_m_s": {"300 K": [0.024, 0.23, 1.9, 12], "600 K": [0.017, 0.17, 1.5, 11], "900 K": [0.014, 0.14, 1.3, 10]}, "conductivity_over_relaxation_time_by_axis_1e18_per_ohm_m_s": {"best conducting": {"300 K": [0.033, 0.31, 2.4, 21], "600 K": [0.024, 0.24, 2.3, 20], "900 K": [0.022, 0.22, 2.1, 18]}, "second": {"300 K": [0.027, 0.27, 2.3, 11], "600 K": [0.019, 0.19, 1.7, 9.4], "900 K": [0.014, 0.14, 1.3, 8.4]}, "third": {"300 K": [0.012, 0.12, 0.99, 4.1], "600 K": [0.0087, 0.085, 0.68, 4.2], "900 K": [0.0064, 0.063, 0.55, 4.1]}}, "fermi_level_below_the_valence_band_top_eV": {"300 K": [-0.09, -0.02, 0.06, 0.28], "600 K": [-0.23, -0.11, 0.02, 0.27], "900 K": [-0.4, -0.22, -0.03, 0.25]}, "conductivity_mass_in_electron_masses": {"300 K": [1.2, 1.2, 1.5, 2.4], "600 K": [1.6, 1.7, 1.8, 2.6], "900 K": [2.0, 2.0, 2.1, 2.8]}, "seebeck_mass_in_electron_masses": {"300 K": [0.94, 0.94, 0.94, 1.3], "600 K": [0.98, 0.98, 0.99, 1.2], "900 K": [1.0, 1.0, 1.1, 1.2]}, "highest_power_factor_over_relaxation_time_1e10_W_per_m_K2_s": {"300 K": 2.8, "600 K": 6.1, "900 K": 11}, "doping_at_that_power_factor_per_cm3": {"300 K": 5e+19, "600 K": 2e+20, "900 K": 5e+20}, "seebeck_coefficient_at_that_power_factor_microvolt_per_K": {"300 K": 164, "600 K": 154, "900 K": 141}, "gap_of_these_bands_eV": 2.38}, "structure": {"cell": {"a": 10.201, "b": 4.033, "c": 17.646, "beta": 98.63}, "sites": [["Y", "2e", 0.013, 0.25, 0.101], ["Y", "2e", 0.3112, 0.25, 0.4798], ["Y", "2e", 0.3126, 0.25, 0.7796], ["Y", "2e", 0.3757, 0.25, 0.0699], ["Y", "2e", 0.6702, 0.25, 0.7185], ["Y", "2e", 0.9513, 0.25, 0.3852], ["S", "2e", 0.1323, 0.25, 0.9687], ["S", "2e", 0.1816, 0.25, 0.3184], ["S", "2e", 0.2306, 0.25, 0.6273], ["S", "2e", 0.4484, 0.25, 0.9248], ["S", "2e", 0.4928, 0.25, 0.2319], ["S", "2e", 0.5491, 0.25, 0.5757], ["S", "2e", 0.7897, 0.25, 0.8687], ["S", "2e", 0.8619, 0.25, 0.2177], ["S", "2e", 0.8844, 0.25, 0.5327]], "relaxed_in": "r²SCAN", "starting_structure": "a measured one from the Crystallography Open Database"}, "ground_state": {"method": "r²SCAN", "program": "dft", "energy_above_hull_meV_per_atom": 9, "magnetic_order": "none"}, "notes_on_the_results": {"notes": ["The bands are r²SCAN's, corrected by a fit to HSE06's own levels at 35 k-points. Near the edges the fit misses a point that is left out of it by about 2 meV, on average.", "The bands have a gap of 2.38 eV, against a gap of 1.87 eV in r²SCAN with spin–orbit coupling.", "The sums count the calculated bands' states within 1.2 eV of the band edges, with BoltzTraP2's limit on the Fermi function's argument (fd._FD_XMAX) set to 60. For the second set, our script finds the mean squared velocity at each energy in bins of 0.005 meV, on up to eight randomly shifted k-meshes.", "BoltzTraP2 interpolated the bands from 336 k-points that symmetry leaves distinct, and misses further points near the edges by about 1 meV. The crystal's lattice planes lie up to 17.4 Å apart, so each k-point near a band edge was put on a line of 16 across the zone, at right angles to those planes. As a check, the sums were repeated with lines of half as many, and with a Fourier series that is smoother from one line to the next, each time with other random shifts. That changes the given tables of Seebeck coefficients and conductivities by 5% or less, with a coefficient's size taken as at least 86 μV/K and at most 500.", "The remaining notes are on the crystal's structure and ground state.", "The crystal lies 9 meV per atom above another structure of this formula, one built by analogy with a form of Tm₂S₃, in space group Ia-3."]}, "run_times": {"this_property": ["r²SCAN+SOC single point with band energies, 5 runs (30 atoms, 16 k-points): from 21 s (bands at 4 k-points) to 99 s (bands at 62 k-points) on 16 vCPUs (AMD EPYC), summing to 3.8 min.", "Gaussian-process model of a hybrid's correction to the bands, 3 runs: 1 to 2 s each on 4 vCPUs (AMD EPYC), summing to 4 s.", "HSE06+SOC single point with band energies, 5 runs (30 atoms, 8 k-points, bands at 6 k-points, light settings): 2.6 to 3.3 min each on 32 vCPUs (AMD EPYC), summing to 15 min.", "r²SCAN+SOC single point with band energies, 5 runs (30 atoms, 16 k-points, bands at 53 k-points): 84 s to 4.0 min each on 16 vCPUs (Intel Xeon), summing to 13 min.", "BoltzTraP2, band interpolation and Boltzmann transport, 3 runs (30 atoms, 20 bands): from 8 s (172 irreducible k-points) to 24 s (336 irreducible k-points) on 4 vCPUs (AMD EPYC), summing to 52 s.", "Together these used 13 vCPU-hours."]}}